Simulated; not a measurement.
{"formula": "Ag3AuSeS", "space_group": "I2_13", "property": "point defect", "of": {"defect": "N on Se's site"}, "method": {"name": "r²SCAN supercell at one k-point, searched from several starting structures in PBEsol, corrected for its size, and set against HSE06's band edges", "program": "VASP 6.6.1, with our DFT code for the band edges and the permittivity, and pydefect 0.10.1 for the correction", "known_error": "Twenty-four acceptors' levels were 0.26 eV from measured ones on average, and mostly too deep; formation energies were 0.5 eV off for Schottky and Frenkel pairs, nearly all in halides, and a like calculation of neutral oxygen vacancies was 0.8 eV off."}, "notes": ["Only the nearest neighbours are listed, so longer bonds may be left out.", "The remaining notes are on the crystal's structure and ground state.", "r²SCAN puts Cu's and Ag's filled d levels too high, so such a compound's gap is typically 0.6 to 1.1 eV too narrow, and can close."], "caution": "Some of these results are doubtful; see the notes after them.", "structure": {"cell": {"a": 9.905}, "sites": [["Ag", "12b", 0.3694, 0, 0.25], ["Ag", "12b", 0.8633, 0, 0.25], ["Au", "8a", 0.1245, 0.1245, 0.1245], ["Se", "8a", 0.4808, 0.4808, 0.4808], ["S", "8a", 0.2622, 0.2622, 0.2622]], "relaxed_in": "r²SCAN", "starting_structure": "a calculated one from the Materials Project"}, "values": {"stable_charges": null, "transition_levels": null, "formation_energy_with_fermi_level_at_valence_band_top_eV": null, "formation_energy_with_fermi_level_in_mid_gap_eV": null}, "ground_state": {"method": "r²SCAN", "program": "our DFT code", "energy_above_hull_meV_per_atom": 5, "magnetic_order": "none"}, "notes_on_the_results": {"notes": ["Charges from +1 to −1 were calculated, in a supercell of 48 atoms whose images lie 9.9 Å apart. There, at one mean-value k-point, away from Γ, VASP relaxed ten defect structures with PBEsol, and then, with r²SCAN, the best at each charge that the defect held. A relaxation stops, often at its first step in the second functional, once it is predicted to gain under 4 meV more in the first or 8 meV in the second, and that gain is counted. One that runs out of steps may have up to 50 meV left. The size correction (after Kumagai and Oba) uses a static permittivity of 21, from our DFT code's perturbation theory with r²SCAN. That functional gives this crystal a direct gap of only 0.49 eV, so the permittivity is a rough one, from a coarse k-mesh that avoids the points of high symmetry.", "The band edges are HSE06's, by our DFT code, 1.0 eV apart. Aligned by the mean electrostatic potential, HSE06's valence-band top lies 0.42 eV below r²SCAN's, and its conduction-band bottom 0.12 eV above r²SCAN's, whose gap is 0.47 eV with the supercell's settings. These values leave out spin–orbit coupling, which widens the ground state's gap by 0.02 eV. Unless it is said below, a deep level stays put while those edges move, so its depth changes by that edge's shift.", "The defect's levels aren't settled, since at a charge of −1 the whole cell rearranged. Started from the same rearrangement, the perfect supercell gains nothing that matters in PBEsol, so the rearrangement is the defect's own, and reaches too far for this cell.", "The study goes on without counting those runs of the defect, so none of the numbers below is settled. As the Fermi level rises through the gap, the defect's charge goes from 0 to −1. (0/−1) lies 0.04 eV above the valence-band top and 0.96 eV below the conduction-band bottom. At a charge of 0 the hole has a wide orbital made of the band's own states, so that hole's energy is counted from the valence-band top, and moves with it from r²SCAN to HSE06.", "At a charge of −1, it has 1 Au at 2.04 Å and 6 Ag at 2.16 to 3.08 Å, where Se had 1 Au at 2.47 Å and 6 Ag at 2.73 to 2.92 Å, and lies 0.5 Å off the site, and one Ag atom has moved 1.4 Å towards the defect's site. At a charge of 0, with one unpaired electron, it has 1 Au at 2.02 Å and 5 Ag at 2.17 to 2.99 Å, where Se had 1 Au at 2.47 Å and 6 Ag at 2.73 to 2.92 Å (of which 1 Ag is now 3.15 Å away), and lies 0.5 Å off the site, and one Ag atom has moved 1.4 Å towards the defect's site.", "Formation energy, not settled: 4.37 eV with the Fermi level in mid-gap (4.83 eV at the valence-band top and 3.86 eV at the conduction-band bottom), under the conditions of growth that favour the defect most, with chemical potentials, counted from the elements at 0 K, of −1.03 eV for N and −0.32 eV for Se, in equilibrium with N₂ gas at 1000 K and 1 bar, solid Ag₂S from the Materials Project, solid AgAuS from our own calculations, solid Ag₃AuSe₂ from the Materials Project and solid AgAu (structure by analogy). These energies put the crystal 5 meV per atom above its competing phases of other formulas, which is within the functional's error, so it is taken as level with them, which narrows the chemical potentials' range or fixes them.", "At a charge of −1 at least one starting structure didn't settle, or rearranged the whole cell, and is left out.", "These further numbers aren't settled. A state at a charge of +1 isn't counted, since a carrier is too loosely held for this method to be trusted on its energy. Another state at a charge of −1 isn't counted, since the whole cell rearranged. If they are counted, then by r²SCAN's own states, at +1, 0 and −1, (+1/−1) lies 0.08 eV above the valence-band top. A carrier in a wide orbital is counted from its band edge there, and moves with it from r²SCAN to HSE06. The energy of so spread a hole depends on the cell. At its one k-point, the perfect crystal's highest filled level lies 0.19 eV below the valence-band top. The formation energy in mid-gap is then 4.29 eV, under the conditions of growth that favour the defect most."]}, "run_times": {"this_property": ["Our DFT code, HSE06 single point with band energies (24 atoms, 32 k-points, bands at 1 k-point): 2.5 min on 32 vCPUs (Intel Xeon).", "Our DFT code, r²SCAN single point with band energies (24 atoms, 32 k-points, bands at 4 k-points): 40 s on 4 vCPUs (Intel Xeon).", "Our DFT code, r²SCAN DFPT permittivity and Born charges with their ground state (24 atoms, 3×3×3 k-mesh): 20 min on 16 vCPUs (Intel Xeon).", "Our DFT code, r²SCAN DFPT Γ-point phonons with their ground state (24 atoms, 3×3×3 k-mesh): 68 min on 16 vCPUs (AMD EPYC).", "pydefect, finite-size charge corrections, 11 runs: 2 to 3 s each on 4 vCPUs (AMD EPYC), summing to 23 s.", "Its runs, timed or not, include those on the perfect crystal, and any on an element, but not those behind its hull of competing phases."]}}